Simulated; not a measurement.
{"formula": "Sc3Pt2", "space_group": "R-3", "property": "Bader charges", "method": {"name": "r²SCAN, with Bader's analysis of the density", "program": "our DFT code", "known_error": "In our tests on over 100 crystals, our DFT code's and VASP's mean charges of an element differed by 0.01 e in the median, and by about 0.3 e at most, in perchlorates, where our DFT code's match a calculation with all the electrons."}, "notes": ["A Bader charge is not an oxidation state: in a salt it's usually smaller, and in an alloy it also counts how the atoms share the space.", "Our own script averages the atoms' charges, and gives any maximum of the density on a bond between two like atoms of a non-metal or metalloid to those atoms.", "Electrons between the atoms, as in an electride, count as an atom's unless the density has a maximum there.", "The values leave out spin–orbit coupling."], "structure": {"cell": {"a": 8.175, "c": 15.697}, "sites": [["Sc", "3a", 0, 0, 0], ["Sc", "6c", 0, 0, 0.1978], ["Sc", "18f", 0.0049, 0.2596, 0.5946], ["Pt", "18f", 0.0139, 0.6248, 0.5696]], "relaxed_in": "r²SCAN", "starting_structure": "a guess, made by putting other elements into a known structure and scaling its cell"}, "values": {"mean_charges_e": {"Sc": 1.58, "Pt": -2.37}, "mean_basin_volumes_Å3": {"Sc": 11.9, "Pt": 32.6}}, "ground_state": {"method": "r²SCAN", "program": "our DFT code", "energy_above_hull_meV_per_atom": 42, "magnetic_order": "none"}, "notes_on_the_results": {"notes": ["The remaining notes are on the crystal's structure and ground state.", "The crystal lies 42 meV per atom above another structure of this formula, one from OQMD in space group P-3m1."]}, "run_times": {"this_property": ["Our DFT code, r²SCAN single point with Bader charges (15 atoms, 7×7×7 k-mesh): 24 s on 16 vCPUs (Intel Xeon)."]}}